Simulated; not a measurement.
{"formula": "Hf4ZrFe5", "space_group": "P4/mmm", "property": "relaxed structure and formation energy", "method": {"name": "r²SCAN", "program": "our DFT code", "known_error": "On magnetic metals in our tests, it missed measured formation enthalpies by 0.08 eV per atom and volumes by 2% on average. Its competing phases and elements may have used any of our builds. Put on one zero, their energies agreed within 0.13 meV per atom in nine of ten, but about one magnetic run in fifty ended in another state."}, "notes": ["A learned potential took the relaxation's first steps, and DFT finished it. No distortion of lower symmetry was looked for, except any that an order of spins or orbitals brings, so the crystal may be unstable against one.", "The values with spin–orbit coupling rest on a further run, with no atom moved and the spins started along c. All the others leave it out. In our tests on six compounds, our DFT code and VASP differed by 0.01 eV per atom on average in the coupling's effect on the formation energy.", "The hull is built from a list of measured and predicted phases of these elements, in the same method. Most of those were relaxed by a learned potential and then loosely by DFT, which in a few left the potential's cell as it was.", "In our tests the cohesive energies of 22 transition metals missed by 0.4 eV per atom on average, and a compound carries its elements' errors in proportion.", "The states at the Fermi level are averaged over about 0.1 eV.", "A label such as Hf1 counts that element's sites, in the structure's order.", "The formation energy is relative to hcp Hf, ω-Zr (lower in r²SCAN than its usual form) and ferromagnetic bcc Fe.", "Our list of phases has no other structure of this formula, so none was compared.", "r²SCAN puts the magnetic metals Cr, Fe and Co too low in energy beside many of their compounds, so one that has been made can seem unstable, most of all where that element is among its competing phases. In our tests, the formation energies of CoSb, Co₂P, Zr₂Co, HfCo₂, FeGe, FeSi and Cr₃Si lay about 0.1 to 0.2 eV per atom above measured ones, but those of Pt's alloys with Cr or Fe (CrPt₃, FePt, FePt₃ and Fe₃Pt) lay about as far below.", "r²SCAN can give a metal moments that are too large, or that the real one lacks, and can choose the wrong order."], "values": {"formation_energy_eV_per_atom": -0.107, "energy_above_hull_meV_per_atom": 89, "cohesive_energy_eV_per_atom": 5.55, "band_gap_eV": 0.0, "states_at_fermi_level_per_eV_per_atom": 0.33, "unenhanced_sommerfeld_coefficient_mJ_per_K2_per_mol_of_atoms": 0.79, "density_g_per_cm3": 11.6, "volume_Å3_per_atom": 15.52, "magnetic_order": "antiferromagnetic", "kind_of_order_is_decided_in_this_method": true, "net_moment_μB_per_formula_unit": 0.0, "formation_energy_with_spin_orbit_eV_per_atom": -0.118, "band_gap_with_spin_orbit_eV": 0.0, "states_at_fermi_level_with_spin_orbit_per_eV_per_atom": 0.34, "dimensions_of_bonding": 3, "is_polar": false, "nearest_neighbours_Å": {"Hf–Fe": 2.72, "Zr–Fe": 2.74}, "neighbours": {"Hf1": "8 Fe at 2.72 Å, 5 Hf (1 at 3.11 and 4 at 3.15 Å) and 1 Zr at 3.14 Å", "Hf2": "8 Fe at 2.72 Å and 6 Hf (2 at 3.11 and 4 at 3.15 Å)", "Zr": "8 Fe at 2.74 Å, 2 Hf at 3.14 Å and 4 Zr at 3.15 Å", "Fe1": "8 Hf at 2.72 Å and 6 Fe (2 at 3.11 and 4 at 3.15 Å)", "Fe2": "4 Hf at 2.72 Å, 4 Zr at 2.74 Å and 6 Fe (1 at 3.10, 4 at 3.15 and 1 at 3.17 Å)", "Fe3": "8 Hf at 2.72 Å and 6 Fe (1 at 3.10, 1 at 3.11 and 4 at 3.15 Å)"}, "lowest_mixture_of_other_formulas": [{"formula": "HfFe2", "space_group": "Fd-3m", "share_of_atoms": 0.75, "formation_energy_eV_per_atom": -0.256, "structure_is_from": "the Materials Project"}, {"formula": "HfZr2", "space_group": "P6/mmm", "share_of_atoms": 0.15, "formation_energy_eV_per_atom": -0.03, "structure_is_from": "OQMD"}, {"formula": "Hf", "share_of_atoms": 0.1}], "energy_above_that_mixture_meV_per_atom": 89}, "structure": {"cell": {"a": 3.155, "c": 15.595}, "sites": [["Hf", "2g", 0, 0, 0.2011], ["Hf", "2g", 0, 0, 0.4003], ["Zr", "1a", 0, 0, 0], ["Fe", "1d", 0.5, 0.5, 0.5], ["Fe", "2h", 0.5, 0.5, 0.1015], ["Fe", "2h", 0.5, 0.5, 0.3006]], "relaxed_in": "r²SCAN", "before_relaxation": {"source": "a calculated one from the Alexandria database", "space_group": "P4/mmm", "cell": {"a": 3.147, "c": 15.673}, "sites": [["Hf", "2g", 0, 0, 0.2011], ["Hf", "2g", 0, 0, 0.4004], ["Zr", "1a", 0, 0, 0], ["Fe", "1d", 0.5, 0.5, 0.5], ["Fe", "2h", 0.5, 0.5, 0.102], ["Fe", "2h", 0.5, 0.5, 0.3008]]}}, "notes_on_the_results": {"notes": ["The relaxed crystal is itself among the listed phases, one from Alexandria."]}, "run_times": {"relaxation_and_ground_state": ["The learned potential PET-OMat, first guess at the structure, which DFT may not use (10 atoms): 10 s on 4 vCPUs (AMD EPYC).", "Our DFT code, r²SCAN single point, 2 runs (10 atoms, spin-polarised): 85 s (256 k-points, light settings) and 8.6 min (50 k-points) on 4 vCPUs (Intel Xeon).", "Our DFT code, r²SCAN single point, 6 runs (20 atoms, 128 k-points, spin-polarised, light settings): 1.9 to 3.5 min each on 16 vCPUs (Intel Xeon), summing to 16 min.", "Our DFT code, r²SCAN relaxation, 8 runs (spin-polarised): from 24 s (10 atoms, 576 k-points, 4 steps) to 2.3 min (20 atoms, 288 k-points, 4 steps) on 16 vCPUs, summing to 8.3 min.", "Our DFT code, r²SCAN single point, 18 runs (10 atoms): from 15 s (256 k-points, light settings) to 3.2 min (256 k-points, spin-polarised, light settings) on 4 vCPUs (Intel Xeon), summing to 25 min.", "Our DFT code, r²SCAN single point, 17 runs (20 atoms, spin-polarised): from 19 s (128 k-points, light settings) to 2.5 min (288 k-points) on 16 vCPUs, summing to 15 min.", "Our DFT code, r²SCAN single point with band energies (20 atoms, 288 k-points, bands at 120 k-points, spin-polarised): 3.0 min on 16 vCPUs (Intel Xeon).", "Our DFT code, r²SCAN single point with density of states (20 atoms, 81 k-points, 648-point k-mesh for the density of states, spin-polarised): 33 s on 16 vCPUs (AMD EPYC).", "Our DFT code, r²SCAN+SOC single point with density of states (20 atoms, 81 k-points, 648-point k-mesh for the density of states): 5.3 min on 16 vCPUs (Intel Xeon).", "Together these used 15 vCPU-hours."]}}